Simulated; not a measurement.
{"title": "HF breaking the Ge–Si dimer bond of (*Ge)(*Si)(*SiF)GeF, on Si₀.₅Ge₀.₅(100)-(2×1), with one F on each dimer atom, at site 5", "sort": "cleavage of a dimer bond", "process": "chemical etching, by neutral molecules or atoms in a vacuum, with no ions, light or solvent", "equation": "(*Ge)(*Si)(*SiF)GeF + HF(g) → (*Ge)(*Si)GeF₂ + *SiHF", "notation": "A star marks an atom that is bound to the rest of the solid, a dot a dangling bond, and (g) one molecule or atom in the gas.", "surface": "Si₀.₅Ge₀.₅(100)-(2×1), with one F on each dimer atom. It was made from the H-ended face, with F in place of each H.", "molecules": ["HF, hydrogen fluoride"], "series": [{"series": "A molecule breaks one of a surface atom's bonds (the proton's relay: none; the surface: Si₀.₅Ge₀.₅(100)-(2×1), with one F on each dimer atom; the site: 5; the bond: to *SiF (a dimer bond); the atom's end groups: F; the atom's bonds to the solid: 3)", "what_changes": "the etchant", "here": "HF"}, {"series": "A molecule breaks one of a surface atom's bonds (the etchant: HF; the proton's relay: none; the surface: Si₀.₅Ge₀.₅(100)-(2×1), with one F on each dimer atom; the site: 5; the atom's end groups: F; the atom's bonds to the solid: 3; the kind of bond: one to the solid)", "what_changes": "the bond", "here": "to *SiF (a dimer bond)"}, {"series": "A molecule breaks one of a surface atom's bonds (the etchant: HF; the proton's relay: none; the atom's end groups: F; the atom's bonds to the solid: 3; the kind of bond: one to the solid)", "what_changes": "the surface and its site, and where an atom has unlike bonds the one that breaks", "here": "Si₀.₅Ge₀.₅(100)-(2×1), with one F on each dimer atom; site 5; (*Ge)(*Si)(*SiF)GeF; bond to *SiF (a dimer bond)"}, {"series": "A molecule breaks one of a surface atom's bonds (the etchant: HF; the proton's relay: none; the surface: Si₀.₅Ge₀.₅(100)-(2×1), with one F on each dimer atom; the site: 5; the atom's end groups at first: F; the kind of bond: one to the solid; the earlier steps' gas: F₂)", "what_changes": "the number of earlier steps on that atom, and where an atom has unlike bonds the one that breaks", "here": "0, (*Ge)(*Si)(*SiF)GeF, bond to *SiF (a dimer bond)"}, {"series": "A molecule breaks one of a surface atom's bonds (the etchant: HX; the proton's relay: none; the surface: Si₀.₅Ge₀.₅(100)-(2×1), with one X on each dimer atom; the site: atom 54, (*Ge)(*Si)(*SiX)GeX; the bond: to *SiX (a dimer bond); the atom's end groups: X; the atom's bonds to the solid: 3)", "what_changes": "the halogen X", "here": "F"}], "method": {"slab": "The slab was cut from the bulk crystal, with 7 atomic layers and an H-capped back. The lowest 2 layers and their H are held. For this record DFT relaxed all but the 32 held atoms of the slab's 80 (Ge₂₈Si₂₈H₁₆F₈), in a periodic cell of 11.07 by 11.07 Å at 90° (1.22 nm²) that is 25 Å high. The cell's sides and the held atoms' places were set beforehand, with our DFT code, another plane-wave PAW code.", "dft": "Plane-wave PAW DFT in VASP 6.6.1, with a cutoff of 500 eV, a 2×2 mesh of k-points shifted from Γ by 0.5 and 0.5 of a step, Gaussian smearing of 0.01 eV and a dipole correction. Each gas is one molecule in a box, at the same cutoff. The PAW datasets are VASP's F_GW_new, Ge_GW, Ge_d, H_GW and Si, whose projectors are applied in real space on slabs. Of an element's two, the one with the d shell as valence is for its atoms in the bonds that the search named, those that leave, those bound to N, O or F before the step, and a gas's. Structures were converged on r²SCAN+rVV10's own forces, to 0.03 eV/Å unless a doubt says otherwise, by our optimiser, in which a learned potential only chooses the next point. Each energy is then a single point from a fresh start, with its total moment held at a whole number. Where a closed shell on a slab had orbitals that polarise easily, or a narrow gap, a start with opposed moments was tried too, and a triplet if that won, if the gap was narrow or, in r²SCAN+rVV10, if one atom had filled and empty levels close together. A molecule with a small gap was tried at other total moments. Other methods began from r²SCAN+rVV10's moments, and on a slab kept an open shell's total. The lowest state is given, and that search can miss a lower one. The values in HSE06-D3(BJ), rev-vdW-DF2 and RPBE are such single points on r²SCAN+rVV10's structures, and not those methods' own minima or saddles. RPBE has no dispersion term, so can put a state that dispersion binds, as it does a large adsorbed molecule, far too high. Short launches in RPBE start each run, seed its spins, and print the charges of r²SCAN+rVV10's orbitals, which they then hold still. Their energies and forces, of which VASP can warn, aren't used. HSE06's exact exchange is on VASP's coarser grid (PRECFOCK = Fast), which by an estimate puts about 1% of such cases off by 0.02 to 0.05 eV, or over 10% of a small value.", "search": "Paths were searched with the potential PET-MAD (PET-MAD-S 1.6, learned from r²SCAN without spin), with D3(BJ) added. From 1 choice of reacting atoms it relaxed 111 poses with the bonds half made, tried to climb from 16 of them to saddles, and drove the bonds from 10 other starts, and found 21 paths, repeats included. 2 of the lowest paths were then tried in DFT. The record gives one that runs downhill from the gas if there is one, and otherwise the lowest, preferring those without side reactions. Each saddle has a negative curvature in DFT, and was followed down on both sides. A lower path, or another reaction altogether, may exist. Any barrier between the gas and the path's start wasn't searched for in DFT. Beside those counts, a second search from 34 new starts, with another learned potential, offered DFT one further path. The lowest product was also sought by a second search, from new starts. DFT also relaxed an adsorbed form that an earlier search had met on this surface, for this step or another. That gave the adsorbed complex.", "clusters": "A value “on a cluster” is the slab's in HSE06-D3(BJ), plus the named method's less HSE06-D3(BJ)'s on H13F3Ge3Si6, which is cut from each structure around the reacting atoms, with H on its 12 cut bonds. A gas is its own cluster. Those runs are PySCF's, all-electron and scalar-relativistic (X2C), with density fitting and no counterpoise correction. The functionals are in x2c-TZVPPall with added diffuse functions, and the VV10 and rVV10 terms are evaluated on densities that were converged without them. Whatever the cluster leaves out, such as most of a molecule's binding by dispersion, stays the hybrid's. As a test of the cut, the change from r²SCAN+rVV10 to HSE06-D3(BJ) in the barrier differs by 0.05 eV between cluster and slab, or 3% of that value. In six steps of deposition, ωB97M-V's values on a cluster lay a mean 0.07 eV (6%) from its values on the whole slab in our DFT code, mostly binding more, and 0.19 eV (25%) for one adsorption.", "zero_point_terms": "They are harmonic, from the vibrations of 10 atoms at and around the reacting bonds, with all the others held. DFT's are from central differences of 0.03 Å, which soften the turning of an X–H, so that a free H₂'s or HF's reads up to about 200i cm⁻¹. "}, "known_errors": ["Where 17 saddles from the same search were set against experiments, mostly for small molecules on silicon and metals, r²SCAN+rVV10's energy from the gas was off by 0.38 eV on average (70% of their mean size), and too low in 16. Against seven measured activation energies of eliminations from silanes, halodisilanes and germanes in the gas, r²SCAN+rVV10 with zero-point terms was off by 0.18 eV on average (8%), and missed our mark on the changes between like reactions (0.28 eV off, or about 100% of their mean size). On those molecules ωB97M-V (7%) and CCSD(T) (5%) met our marks. The highest step of one atom's removal didn't predict the measured activation energies of eight whole etches of Si and SiO₂, and missed our mark. Three of those, all by halogens or their atoms, had a stage for which no path to a stable product was found, and the other five were off by 0.8 eV on average (about 80%). These checks, and any counts of repeated searches, are from calculations in our DFT code, another code. The quickest 26 of 28 steps that were searched afresh in both codes had the same sort of outcome, though in one a search found only a part of the path. Their r²SCAN+rVV10 barriers and other energies differed by a mean 0.018 eV (under 2%), and by at most 0.05 eV but for two reaction energies (0.13 and 0.28 eV), whose searches probably found different products. The other 2 weren't compared.", "In a random 44 steps with a whole barrier, a harder search from another seed moved that by a mean 0.04 eV (3%), and lowered no highest saddle by over 0.05 eV, but in two it found only a barrier 0.3 or 0.5 eV (5 or 48%) higher. Of eight with a partial or stray path, it lowered one by 1.05 eV (75% of those barriers' mean). Of 11 with no barrier, it gave a saddle in one. ", "Energies are electronic ones, extrapolated to no smearing, with no zero-point, thermal or entropy terms and no spin–orbit coupling. They hold for this slab and coverage, and the slab's size wasn't varied for this case."], "doubts": ["The alloy is one random arrangement, with each layer half Ge and every dimer Si–Ge, whereas Ge gathers at a real face."], "reacting_bonds": {"mechanism_searched": "The reacting Ge atom gains F, and the Si atom from which it parts gains H.", "site_and_mechanism": "directly", "bonds_to_form": ["Ge54–F81", "Si55–H82"], "bonds_to_break": ["F81–H82", "Ge54–Si55"]}, "outcome": "One saddle was found on the path.", "values": [{"quantity": "barrier", "definition": "The energy of the saddle less that of the adsorbed complex. The path itself starts 0.13 eV above the latter, and no barrier between those two was calculated.", "eV": {"r²SCAN+rVV10": 1.69, "HSE06-D3(BJ)": 1.72, "rev-vdW-DF2": 1.55, "RPBE": 1.57, "ωB97M-V on a cluster": 1.79}, "agreement": "The slab's 3 methods with dispersion span 0.17 eV, or 10% of r²SCAN+rVV10's value.", "zero_point_term_to_add_eV": {"r²SCAN+rVV10": -0.08}}, {"quantity": "saddle's energy from the gas", "definition": "The energy of the saddle less that of the reactants apart. It's negative where the saddle lies below the gas's level.", "eV": {"r²SCAN+rVV10": 1.09, "HSE06-D3(BJ)": 1.25, "rev-vdW-DF2": 1.04, "RPBE": 1.45, "ωB97M-V on a cluster": 1.3}, "agreement": "The slab's 3 methods with dispersion agree on the sign, and span 0.21 eV, or 19% of r²SCAN+rVV10's value. RPBE, without dispersion, has the same sign as r²SCAN+rVV10.", "zero_point_term_to_add_eV": {"r²SCAN+rVV10": 0.0}}, {"quantity": "reverse barrier", "definition": "The energy of the saddle less that of the path's end.", "eV": {"r²SCAN+rVV10": 1.98, "HSE06-D3(BJ)": 1.88, "rev-vdW-DF2": 1.76, "RPBE": 1.66, "ωB97M-V on a cluster": 2.12}, "agreement": "The slab's 3 methods with dispersion span 0.22 eV, or 11% of r²SCAN+rVV10's value.", "zero_point_term_to_add_eV": {"r²SCAN+rVV10": -0.03}}, {"quantity": "adsorption energy", "definition": "The energy of the adsorbed complex less that of the reactants apart. It's negative where the gas binds, before it reacts. Only places near the reacting sites were searched.", "eV": {"r²SCAN+rVV10": -0.6, "HSE06-D3(BJ)": -0.47, "rev-vdW-DF2": -0.51, "RPBE": -0.12, "ωB97M-V on a cluster": -0.49}, "agreement": "The slab's 3 methods with dispersion agree on the sign, and span 0.13 eV, or 22% of r²SCAN+rVV10's value. RPBE, without dispersion, has the same sign as r²SCAN+rVV10.", "zero_point_term_to_add_eV": {"r²SCAN+rVV10": 0.07}}, {"quantity": "reaction energy", "definition": "The energy of the path's end less that of the reactants apart. It's negative where the step releases energy. The product is the minimum in which this path ends, and may not be the lowest.", "eV": {"r²SCAN+rVV10": -0.89, "HSE06-D3(BJ)": -0.63, "rev-vdW-DF2": -0.72, "RPBE": -0.22, "ωB97M-V on a cluster": -0.82}, "agreement": "The slab's 3 methods with dispersion agree on the sign, and span 0.26 eV, or 29% of r²SCAN+rVV10's value. RPBE, without dispersion, has the same sign as r²SCAN+rVV10.", "zero_point_term_to_add_eV": {"r²SCAN+rVV10": 0.02}}], "rate_constants": {"about": "log₁₀ of rates in s⁻¹ over one saddle at one site, by harmonic transition-state theory. Each takes its method's energies, and r²SCAN+rVV10's quantum vibrations of the atoms that the zero-point terms cover, with those under 50 cm⁻¹ raised to that. The spread is that of the methods with dispersion. It isn't the whole error, since tunnelling, other paths, anharmonic motion and the other atoms' entropy are left out. None is given where a barrier is too low for the theory, or from a molecule that the method binds by under 3kT. They haven't been checked against measurements, and aren't rates of growth or etching.", "tables": [{"of": "From the gas over the saddle. It's for a free site and an ideal gas at 1 Torr, and holds while adsorbed molecules mostly desorb again. None is given where they would mostly fill the site.", "rates": [{"celsius": 25, "log10_per_second": {"r²SCAN+rVV10": -15.1, "HSE06-D3(BJ)": -17.7, "rev-vdW-DF2": -14.2, "RPBE": -21.1, "ωB97M-V on a cluster": -18.6}, "spread_in_decades": 4.4}, {"celsius": 250, "log10_per_second": {"r²SCAN+rVV10": -7.3, "HSE06-D3(BJ)": -8.8, "rev-vdW-DF2": -6.7, "RPBE": -10.7, "ωB97M-V on a cluster": -9.2}, "spread_in_decades": 2.5}, {"celsius": 600, "log10_per_second": {"r²SCAN+rVV10": -3.0, "HSE06-D3(BJ)": -3.9, "rev-vdW-DF2": -2.7, "RPBE": -5.1, "ωB97M-V on a cluster": -4.2}, "spread_in_decades": 1.5}]}, {"of": "From the adsorbed complex over the saddle. The molecule can desorb instead, so this doesn't rank gases by how readily they react.", "rates": [{"celsius": 25, "log10_per_second": {"r²SCAN+rVV10": -14.6, "HSE06-D3(BJ)": -15.1, "rev-vdW-DF2": -12.2, "RPBE": null, "ωB97M-V on a cluster": -16.2}, "spread_in_decades": 4.0}, {"celsius": 250, "log10_per_second": {"r²SCAN+rVV10": -2.8, "HSE06-D3(BJ)": -3.0, "rev-vdW-DF2": -1.4, "RPBE": null, "ωB97M-V on a cluster": -3.7}, "spread_in_decades": 2.3}, {"celsius": 600, "log10_per_second": {"r²SCAN+rVV10": 3.5, "HSE06-D3(BJ)": 3.3, "rev-vdW-DF2": 4.3, "RPBE": null, "ωB97M-V on a cluster": 3.0}, "spread_in_decades": 1.3}]}, {"of": "Backwards from the path's end over the saddle.", "rates": [{"celsius": 25, "log10_per_second": {"r²SCAN+rVV10": -20.4, "HSE06-D3(BJ)": -18.7, "rev-vdW-DF2": -16.6, "RPBE": -15.0, "ωB97M-V on a cluster": -22.6}, "spread_in_decades": 6.0}, {"celsius": 250, "log10_per_second": {"r²SCAN+rVV10": -6.0, "HSE06-D3(BJ)": -5.0, "rev-vdW-DF2": -3.8, "RPBE": -2.9, "ωB97M-V on a cluster": -7.2}, "spread_in_decades": 3.4}, {"celsius": 600, "log10_per_second": {"r²SCAN+rVV10": 1.7, "HSE06-D3(BJ)": 2.3, "rev-vdW-DF2": 3.0, "RPBE": 3.5, "ωB97M-V on a cluster": 0.9}, "spread_in_decades": 2.1}]}]}, "notes": ["A separate search over sites and conformers found no product of this equation alone that lies more than 0.05 eV below this path's."], "states": {"about": "All of these are r²SCAN+rVV10's, unless a key names another method. An atom's number is its place in the cell, and a bonded neighbour is any atom within about 1.3 times the sum of the covalent radii, which at a saddle can be a mere contact. Energies count from the surface before the step, with any arriving gas far away. An imaginary wavenumber is from DFT's curvature along a direction that the optimiser's model gave, so its size is roughly a lower limit. Stiff vibrations are the harmonic ones above 1300 cm⁻¹, of the atoms around the reacting bonds alone. A slab's gap and edges are those of the whole thin slab at its k-points, surface states and underside included, so they aren't the material's own. Those points omit Γ, so they can overstate even the slab's gap, and serve only to compare states. Where a molecule has no bound empty level, its LUMO is a state of its box. The dipole is the whole cell's, and is positive where its positive end is on top. Bader's charges are left out where their basins were doubtful, and on a slab with covalent bonds between like atoms, where their signs can mislead. Hirshfeld's are on another scale, and are usually several times smaller. ", "in_order": [{"state": "the surface before the step", "is": "a minimum", "lengths_Å": {"Ge54–Si55": 2.47}, "bonded_neighbours_Å": {"Ge54": "F78 1.75, Si43 2.40, Si55 2.47, Ge46 2.44", "Si55": "F79 1.60, Si47 2.35, Si48 2.36, Ge54 2.47"}, "hirshfeld_charges_e": {"Ge54": 0.19, "Si55": 0.21}, "gap_eV": {"r²SCAN+rVV10": 1.41, "HSE06-D3(BJ)": 1.82}, "band_edges_from_the_vacuum_eV": {"r²SCAN+rVV10": {"highest_filled": -7.05, "lowest_empty": -5.64}, "HSE06-D3(BJ)": {"highest_filled": -7.38, "lowest_empty": -5.55}}, "dipole_e_Å": -1.4}, {"state": "the arriving gas", "is": "a molecule of HF", "lengths_Å": {"F81–H82": 0.92}, "stiff_vibrations_per_cm": [4055], "bonded_neighbours_Å": {"F81": "H82 0.92", "H82": "F81 0.92"}, "hirshfeld_charges_e": {"F81": -0.22, "H82": 0.22}, "homo_lumo_gap_eV": {"r²SCAN+rVV10": 9.72, "HSE06-D3(BJ)": 10.73}}, {"state": "the adsorbed complex", "is": "a minimum off the path, the lowest that was found with the gas whole, which may lie at another site", "energy_eV": -0.6, "lengths_Å": {"F81–H82": 0.95, "H82–F74": 1.65, "F81–Si42": 2.99}, "stiff_vibrations_per_cm": [3521], "bonded_neighbours_Å": {"Si42": "Si49 2.35, Si37 2.36, Si34 2.37, Ge50 2.40", "F74": "Ge50 1.80", "F81": "H82 0.95", "H82": "F81 0.95"}, "hirshfeld_charges_e": {"Si42": 0.0, "F74": -0.19, "F81": -0.18, "H82": 0.15}, "gap_eV": {"r²SCAN+rVV10": 1.41, "HSE06-D3(BJ)": 1.82}, "dipole_e_Å": -1.29}, {"state": "the path's start", "is": "a minimum", "energy_eV": -0.47, "lengths_Å": {"Ge54–F81": 3.03, "Si55–H82": 3.38, "F81–H82": 0.94, "Ge54–Si55": 2.48}}, {"state": "the saddle", "is": "a saddle", "energy_eV": 1.09, "lengths_Å": {"Ge54–F81": 2.09, "Si55–H82": 2.16, "F81–H82": 1.0, "Ge54–Si55": 3.18}, "angles_deg": {"H82–F81–Ge54": 85, "Si55–Ge54–F81": 69, "F81–H82–Si55": 162, "Ge54–Si55–H82": 45}, "imaginary_wavenumber_per_cm": 207, "stiff_vibrations_per_cm": [2485], "bonded_neighbours_Å": {"Ge54": "F78 1.78, F81 2.09, Si43 2.38, Ge46 2.42", "Si55": "F79 1.62, Si47 2.36, Si48 2.36", "F81": "H82 1.00, Ge54 2.09", "H82": "F81 1.00"}, "hirshfeld_charges_e": {"Ge54": 0.28, "Si55": 0.14, "F81": -0.09, "H82": 0.11}, "gap_eV": {"r²SCAN+rVV10": 1.38, "HSE06-D3(BJ)": 1.8}, "dipole_e_Å": -1.25}, {"state": "the path's end", "is": "a minimum", "energy_eV": -0.89, "lengths_Å": {"Ge54–F81": 1.74, "Si55–H82": 1.48, "F81–H82": 2.42, "Ge54–Si55": 4.19}, "stiff_vibrations_per_cm": [2256], "bonded_neighbours_Å": {"Ge54": "F81 1.74, F78 1.76, Si43 2.38, Ge46 2.42", "Si55": "H82 1.48, F79 1.61, Si47 2.35, Si48 2.36", "F81": "Ge54 1.74", "H82": "Si55 1.48"}, "hirshfeld_charges_e": {"Ge54": 0.35, "Si55": 0.27, "F81": -0.21, "H82": -0.05}, "gap_eV": {"r²SCAN+rVV10": 1.51, "HSE06-D3(BJ)": 1.93}, "dipole_e_Å": -1.33}]}, "structures": {"about": "Positions in Å of the reacting groups and the atoms that hold them, with the vacuum along +z. The minima and saddles are r²SCAN+rVV10's. The slab is periodic in its plane, so two bonded atoms may be printed a cell apart.", "the path's start": "Si43 4.10 9.75 13.88; Ge46 1.30 6.96 13.95; Si47 -1.29 9.65 13.92; Si48 1.42 12.35 13.84; Ge54 2.24 8.87 15.13; Si55 0.48 10.61 15.13; F78 2.71 8.33 16.72; F79 -0.02 11.08 16.57; F81 2.69 11.10 17.12; H82 2.62 12.02 17.33", "the saddle": "Si43 4.17 9.82 13.78; Ge46 1.23 6.88 13.89; Si47 -1.27 9.67 13.96; Si48 1.39 12.34 13.85; Ge54 2.70 8.43 15.02; Si55 0.45 10.67 15.23; F78 3.88 7.29 15.72; F79 -0.24 11.41 16.48; F81 2.39 8.98 17.02; H82 1.71 9.61 16.64", "the path's end": "Si43 4.18 9.79 13.80; Ge46 1.26 6.89 13.92; Si47 -1.32 9.67 13.93; Si48 1.41 12.39 13.83; Ge54 2.89 8.25 15.07; Si55 -0.08 11.20 15.21; F78 4.09 7.09 15.66; F79 -1.16 12.30 15.69; F81 2.29 8.94 16.55; H82 0.56 10.62 16.41"}, "run_times": ["search for the step's paths with the learned potential PET-MAD and D3(BJ) (82 atoms): 1,894 s on 16 vCPUs (AMD EPYC).", "starts for a second search with the learned potential PET-MAD and D3(BJ) (82 atoms): 303 s on 8 vCPUs (AMD EPYC).", "searches for saddles and their ends with a learned potential, and not DFT (82 atoms): 27 s on one shared H100.", "single points on a second search's paths with the learned potential PET-MAD and D3(BJ) (82 atoms): 34 s on 4 vCPUs (AMD EPYC).", "search for the lowest product with the learned potential PET-MAD and D3(BJ) (82 atoms): 252 s on 16 vCPUs (AMD EPYC).", "first guesses at the step's saddles with the learned potential PET-MAD and D3(BJ) (82 atoms): 324 s on 16 vCPUs (AMD EPYC).", "relaxations with a learned potential, and not DFT (82 atoms): 26 s on one shared H100.", "checks of the proposed structures with the learned potential PET-MAD and D3(BJ) (82 atoms): 25 s on 8 vCPUs (AMD EPYC).", "single points of a molecule or a capped cluster in HSE06-D3(BJ), ωB97M-V, r²SCAN+rVV10, in a triple-zeta basis, in PySCF, 4 runs (23 to 25 atoms): 273 to 390 s each on 16 vCPUs (AMD EPYC, Intel Xeon).", "single points of a molecule or a capped cluster in HSE06-D3(BJ), ωB97M-V, r²SCAN+rVV10, in a triple-zeta basis, in PySCF (2 atoms): 10 s on 8 vCPUs (AMD EPYC)."]}